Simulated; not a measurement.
{"formula": "CsHgAl2I8", "space_group": "P-3", "property": "band gap", "method": {"name": "HSE06, without phonons or spin–orbit coupling, but for the values that name the coupling", "program": "dft", "known_error": "We have no test on such magnets, and in our tests on 44 magnetic insulators of 3d metals HSE06 missed the measured gap by 0.7 eV on average."}, "notes": ["Whether the gap is direct is judged in the zone of the magnetic cell, which is twice as large as the crystal's primitive cell and folds its bands.", "That is with the moments along c, and is only an estimate, since a magnet's band edges may be other states in the two methods.", "The remaining notes are on the crystal's structure and ground state.", "r²SCAN+rVV10 can choose the wrong magnetic order, or give one to a crystal that really has none."], "caution": "The crystal's structure or ground state is in some doubt; see the notes after the results.", "values": {"band_gap_eV": 0.7, "gap_type": "indirect", "least_direct_gap_eV": 0.81, "band_gap_with_spin_orbit_eV": 0.68, "sizes_of_the_largest_moments_within_atomic_spheres_μB": {"Hg": 0.38}}, "structure": {"cell": {"a": 7.37, "c": 10.712}, "sites": [["Cs", "1a", 0, 0, 0], ["Hg", "1b", 0, 0, 0.5], ["Al", "2d", "1/3", "2/3", 0.2412], ["I", "2d", "1/3", "2/3", 0.0041], ["I", "6g", -0.0038, 0.3471, 0.3164]], "relaxed_in": "r²SCAN+rVV10", "starting_structure": "a calculated one from the Alexandria database"}, "ground_state": {"method": "r²SCAN+rVV10", "program": "dft", "energy_above_hull_meV_per_atom": 64, "band_gap_eV": 0.29, "band_gap_with_spin_orbit_eV": 0.26, "magnetic_order": "antiferromagnetic"}, "notes_on_the_results": {"notes": ["The gap with spin–orbit coupling is HSE06's, less the 0.02 eV that the coupling takes from the gap in r²SCAN+rVV10 on this structure.", "The coupling changes the ground state's gap by at most a third, and on average narrows its direct gaps by under a third of the least one, so the bands are taken not to be inverted by it.", "The remaining notes are on the crystal's structure and ground state.", "The ground state's band edges weren't searched for again with spin–orbit coupling, so its gap with that may be too wide."]}, "run_times": {"this_property": ["HSE06 single point with band energies, 4 runs (24 atoms, 9 k-points, spin-polarised): from 2.5 min (bands at 4 k-points) to 6.8 min (bands at 21 k-points) on 32 vCPUs (Intel Xeon), summing to 16 min."]}}